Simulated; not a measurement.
{"formula": "BaMgTe2O7", "space_group": "Ama2", "property": "point defect", "of": {"defect": "O vacancy", "site": ["O", "4b", 0.25, 0.4857, 0.9641]}, "method": {"name": "r²SCAN supercell at one k-point, searched from several starting structures in PBEsol, corrected for its size, and set against HSE06's band edges", "program": "VASP 6.6.1, with our DFT code for the band edges and the permittivity, and pydefect 0.10.1 for the correction", "known_error": "Seven anion vacancies' levels were 0.6 eV from measured ones on average; formation energies were 0.5 eV off for Schottky and Frenkel pairs, nearly all in halides, and a like calculation of neutral oxygen vacancies was 0.8 eV off."}, "notes": ["The remaining notes are on the crystal's structure and ground state.", "The gap in r²SCAN is typically 20 to 30% too narrow, by our tests."], "caution": "Some of these results are doubtful; see the notes after them.", "values": {"stable_charges": null, "transition_levels": null, "formation_energy_with_fermi_level_at_valence_band_top_eV": null, "formation_energy_with_fermi_level_in_mid_gap_eV": null}, "structure": {"cell": {"a": 5.579, "b": 15.279, "c": 7.324}, "sites": [["Ba", "4b", 0.25, 0.2088, 0], ["Mg", "4b", 0.25, 0.1175, 0.4856], ["Te", "4b", 0.25, 0.4221, 0.7383], ["Te", "4b", 0.25, 0.4263, 0.2553], ["O", "4a", 0, 0, 0.125], ["O", "4b", 0.25, 0.364, 0.4975], ["O", "4b", 0.25, 0.4857, 0.9641], ["O", "8c", 0.0057, 0.1439, 0.6879], ["O", "8c", 0.0061, 0.3444, 0.8089]], "relaxed_in": "r²SCAN", "starting_structure": "a measured one from the Crystallography Open Database"}, "ground_state": {"method": "r²SCAN", "program": "our DFT code", "energy_above_hull_meV_per_atom": 0, "magnetic_order": "none"}, "notes_on_the_results": {"notes": ["Charges from +2 to −2 were calculated, in a supercell of 88 atoms whose images lie 10.1 Å apart. There, at one mean-value k-point, away from Γ, VASP relaxed 17 defect structures with PBEsol, and then, with r²SCAN, the best at each charge that the defect held. A relaxation stops, often at its first step in the second functional, once it is predicted to gain under 4 meV more in the first or 8 meV in the second, and that gain is counted. One that runs out of steps may have up to 50 meV left. The size correction (after Kumagai and Oba) uses a static permittivity of 9.1 to 18.9 by axis. Of three sites it is on the one that is lowest at a charge of 0, by 0.05 and 0.57 eV in PBEsol. Its other charges were started only there, and on another site its levels may differ. Of the five sites that O has, only three were calculated.", "The band edges are HSE06's, by our DFT code, 3.8 eV apart. Aligned by the mean electrostatic potential, HSE06's valence-band top lies 0.85 eV below r²SCAN's, and its conduction-band bottom 0.30 eV above r²SCAN's, whose gap is 2.66 eV with the supercell's settings. These values leave out spin–orbit coupling, which hardly changes the ground state's gap. Unless it is said below, a deep level stays put while those edges move, so its depth changes by that edge's shift.", "The defect's levels aren't settled, since at a charge of −2 a run didn't finish or didn't settle.", "The study goes on without counting those runs of the defect, so none of the numbers below is settled. As the Fermi level rises through the gap, the defect's charge goes from +2 to +1, then 0, then −2. (+2/+1) lies 1.55 eV above the valence-band top and 2.26 eV below the conduction-band bottom. (+1/0) lies 1.65 eV above the valence-band top and 2.16 eV below the conduction-band bottom. (0/−2) lies 3.10 eV above the valence-band top and 0.72 eV below the conduction-band bottom. It takes more than one electron at once (negative U), and there the charge −1 lies 0.33 eV higher.", "At a charge of 0, its 2 nearest Te (at first 1.92 to 2.32 Å away) move by up to 0.2 Å outwards and 0.1 Å inwards, and its nearest Mg (at first 2.02 Å away) moves about 0.3 Å outwards. At a charge of +1, with one unpaired electron and 91% of the atoms' spin on one Te and four O, its 2 nearest Te (at first 1.92 to 2.32 Å away) move about 0.15 Å outwards, and its nearest Mg (at first 2.02 Å away) moves about 0.35 Å outwards. At a charge of +2, its 2 nearest Te (at first 1.92 to 2.32 Å away) move about 0.2 Å outwards, and its nearest Mg (at first 2.02 Å away) moves about 0.4 Å outwards. At a charge of −2, its 2 nearest Te (at first 1.92 to 2.32 Å away) move by up to 0.3 Å outwards and 0.1 Å inwards, and its nearest Mg (at first 2.02 Å away) moves about 0.25 Å outwards, and one O and one Te have formed a bond of 2.40 Å.", "Formation energy, not settled: 1.17 eV with the Fermi level in mid-gap (−2.03 eV at the valence-band top and −0.26 eV at the conduction-band bottom), under the conditions of growth that favour the defect most, with a chemical potential, counted from the element at 0 K, of −1.36 eV for O, in equilibrium with solid Ba₃Te₄O₁₁ from the Materials Project, solid Mg₃TeO₆ from the Materials Project and solid Mg₂Te₃O₈ from the Materials Project. Under the conditions that favour it least, it costs 0.26 eV more. Where the energy is below zero, the defect would form until it had moved the Fermi level.", "At a charge of +1 the defect can capture an electron from the conduction-band bottom, which frees 2.16 eV. Its luminescence isn't settled, since its levels aren't, so these numbers are only for information. The atoms then move, by 3.3 amu^½ Å in mass-weighted distance, and give 1.17 eV to phonons, so the emission peaks at 0.99 eV. Of that relaxation, 0.32 eV is the correction for the cell's size, mostly for the ions' polarisation beyond it. The motion and its forces are only those within the cell. By the forces that set off that motion, the phonons' mean energy is 57 meV, and so the Huang–Rhys factor is 21. That makes the band 0.61 eV wide at half its height in the cold, and 0.68 eV at 300 K. The two states' parabolas cross 0.21 eV up, which is the classical barrier to capture without light. Any error in HSE06's gap passes into these energies.", "At a charge of −2 at least one starting structure didn't settle, or rearranged the whole cell, and is left out."]}, "run_times": {"this_property": ["Our DFT code, r²SCAN single point (22 atoms, 36 k-points): 17 s on 4 vCPUs (AMD EPYC).", "Our DFT code, HSE06 single point with band energies (22 atoms, 36 k-points, bands at 1 k-point): 2.0 min on 16 vCPUs (AMD EPYC).", "Our DFT code, r²SCAN single point with band energies (22 atoms, 64 k-points, bands at 4 k-points): 23 s on 4 vCPUs (AMD EPYC).", "Our DFT code, r²SCAN DFPT Γ-point phonons, permittivity and Born charges with their ground state (22 atoms, 48 k-points, further k-points of its own for the field's response): 2.4 min on 16 vCPUs (AMD EPYC).", "pydefect, finite-size charge corrections, 16 runs: 2 to 3 s each on 4 vCPUs, summing to 38 s.", "Its runs, timed or not, include those on the perfect crystal, and any on an element, but not those behind its hull of competing phases."]}}